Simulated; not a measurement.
{"formula": "Pt2CuAu8", "space_group": "C2/m", "property": "electric field gradients and quadrupole couplings", "method": {"name": "r²SCAN", "program": "dft", "known_error": "These runs use's own PAW data, which differ from the ground state's."}, "notes": ["The gradients are for atoms at rest. Vzz is the tensor's principal value of largest size. A coupling is the size of eQVzz/h, for the isotope's tabulated quadrupole moment Q (Stone, IAEA, INDC(NDS)-0833, 2021). A site's number counts its element's sites in the structure's order.", "Spin–orbit coupling is left out, which can move the gradients at and beside Pt and Au. In our tests it moved some heavy elements' by next to nothing, and Bi's in Bi₂Se₃ by over half.", "We haven't compared a gradient at Pt with measurement, so the known error doesn't cover it."], "caution": "Some of these results are doubtful; see the notes after them.", "structure": {"cell": {"a": 14.608, "b": 4.06, "c": 6.351, "beta": 104.67}, "sites": [["Pt", "4i", 0.2736, 0, 0.3674], ["Cu", "2a", 0, 0, 0], ["Au", "4i", 0.0908, 0, 0.4497], ["Au", "4i", 0.1803, 0, 0.9108], ["Au", "4i", 0.3645, 0, 0.8172], ["Au", "4i", 0.4548, 0, 0.2636]], "relaxed_in": "r²SCAN", "starting_structure": "a calculated one from the Alexandria database"}, "values": {"sites": {"Pt": {"Vzz_1e21_V_per_m2": 2.81, "asymmetry": 0.59}, "Cu": {"Vzz_1e21_V_per_m2": null}, "Au1": {"Vzz_1e21_V_per_m2": 4.19, "asymmetry": 0.31, "Vzz_axis": "at 18° to its shortest bond (to Cu)", "isotope": "197Au", "quadrupole_coupling_size_MHz": 55.4, "highest_NQR_line_MHz": 28.1}, "Au2": {"Vzz_1e21_V_per_m2": 5.13, "asymmetry": 0.02, "Vzz_axis": "along a", "isotope": "197Au", "quadrupole_coupling_size_MHz": 67.9, "highest_NQR_line_MHz": 34.0}, "Au3": {"Vzz_1e21_V_per_m2": -2.79, "asymmetry": 0.21, "Vzz_axis": "along its bonds to Au and Pt", "isotope": "197Au", "quadrupole_coupling_size_MHz": 36.9, "highest_NQR_line_MHz": 18.6}, "Au4": {"Vzz_1e21_V_per_m2": -4.73, "asymmetry": 0.36, "Vzz_axis": "at 65° to its shortest bond (to Au)", "isotope": "197Au", "quadrupole_coupling_size_MHz": 62.6, "highest_NQR_line_MHz": 32.0}}}, "ground_state": {"method": "r²SCAN", "program": "dft", "energy_above_hull_meV_per_atom": 48, "magnetic_order": "none"}, "notes_on_the_results": {"notes": ["In 10²¹ V/m², Vzz comes out as −0.21 (asymmetry 0.94) at Cu. That isn't given as a value, since it changes much with the k-points.", "At Au1, a coarser mesh of k-points changes the gradient by 8%.", "At Au3, a coarser mesh of k-points changes the gradient by 7%.", "By Löwdin's projections in the DFT code, Au1's d orbitals hold 9.75 electrons, and dxy + dx²−y² − (dxz + dyz)/2 − dz² is −0.01, with z along the axis of Vzz; Au2's d orbitals hold 9.74 electrons, and dxy + dx²−y² − (dxz + dyz)/2 − dz² is −0.01, with z along the axis of Vzz; Au4's d orbitals hold 9.76 electrons, and dxy + dx²−y² − (dxz + dyz)/2 − dz² is +0.01, with z along the axis of Vzz. These counts move charge from anions to cations, so they compare only between sites with like neighbours, and to about 0.03 electron. A positive imbalance makes Vzz more positive, but uneven p orbitals, which aren't counted, often outweigh it.", "The gradient at Pt is what is left of large parts that cancel.", "The gradient at Au1, Au2, Au3 and Au4 is less sure than the known error says. Those of linear gold(I) were 11 to 38% too small, and those of square-planar gold(III) up to 1.9 mm/s off, most of all where the measured one is near zero.", "At Pt, a coarser mesh of k-points may change the gradient by up to a quarter, or by 0.04 × 10²¹ V/m² where it is small.", "Where the asymmetry is near 1, Vzz's sign and axis say little."]}, "run_times": {"this_property": ["r²SCAN single point with electric field gradients (11 atoms, 1,080 k-points): 34 s on 16 vCPUs (Intel Xeon).", "r²SCAN single point with electric field gradients on a coarser k-mesh as a check (11 atoms, 540 k-points): 1.9 min on 4 vCPUs (Intel Xeon).", "r²SCAN single point (11 atoms, 540 k-points): 41 s on 16 vCPUs (Intel Xeon).", "Together these used 28 vCPU-minutes."]}}